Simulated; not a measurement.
{"formula": "Cu2O", "space_group": "Cmcm", "property": "Raman spectrum", "method": {"name": "harmonic modes at Γ, from force constants, Born charges and Raman tensors by perturbation theory in r²SCAN, with Placzek's formula for a powder's areas at 532 nm and 300 K, off resonance", "program": "The DFT code, with our own scripts for the modes, their symmetries and their areas", "known_error": "In our tests on 40 insulators, half of 110 measured Raman lines were met within 1.4%, and nine in ten within 7%; the line of largest area was the one that is measured strongest in 8 of 10 crystals (whose spectra we took from memory), and no efficiency was set against a measured one."}, "notes": ["Strongest means of largest area. Widths aren't calculated, and a narrow line may stand taller.", "Only a few kinds of bond are examined in naming a mode's motion, so it may also stretch others.", "Wavevectors q are in the reciprocal axes of the conventional cell. After ≡ comes the shortest equivalent one.", "The remaining notes are on the crystal's structure and ground state.", "r²SCAN binds monovalent Cu in oxides too weakly against divalent Cu and the metal, by about 0.1 eV for each Cu atom in our test against measurement. So it makes Cu₂O unstable against CuO and Cu, though the real one is stable.", "r²SCAN puts Cu's and Ag's filled d levels too high, so such a compound's gap is typically 0.8 to 1.5 eV too narrow, and can close."], "caution": "Some of these results are doubtful; see the notes after them.", "structure": {"cell": {"a": 3.692, "b": 7.215, "c": 5.888}, "sites": [["Cu", "4a", 0, 0, 0], ["Cu", "4c", 0, 0.311, 0.25], ["O", "4c", 0, 0.8437, 0.25]], "relaxed_in": "r²SCAN", "starting_structure": "a calculated one from the Open Quantum Materials Database"}, "values": {"lines_allowed_by_symmetry": 6, "strongest_line_cm-1": 96, "strongest_line_percent_of_area": 75, "strongest_line_efficiency_1e-9_per_cm_per_sr": 1800, "total_efficiency_1e-9_per_cm_per_sr": 2400, "lines": [{"frequency_cm-1": 50, "symmetry": "B1g", "area_percent_of_strongest": null, "kinetic_energy_and_motion": "Cu 79%, O 21%"}, {"frequency_cm-1": 96, "symmetry": "Ag", "area_percent_of_strongest": 100, "kinetic_energy_and_motion": "Cu 100%"}, {"frequency_cm-1": 98, "symmetry": "B3g", "area_percent_of_strongest": 7, "kinetic_energy_and_motion": "Cu 100%"}, {"frequency_cm-1": 401, "symmetry": "Ag", "area_percent_of_strongest": 24, "kinetic_energy_and_motion": "O 100%"}, {"frequency_cm-1": 497, "symmetry": "B3g", "area_percent_of_strongest": "<1", "kinetic_energy_and_motion": "O 100%; stretches Cu–O"}, {"frequency_cm-1": 653, "symmetry": "B1g", "area_percent_of_strongest": 3, "kinetic_energy_and_motion": "O 79%, Cu 21%; stretches Cu–O"}], "optical_modes_by_where_symmetry_allows_them": {"Raman": "2Ag + 2B1g + 2B3g", "infrared": "3B1u + 3B2u + 2B3u", "neither Raman nor infrared": "Au"}, "mean_electronic_permittivity": 7.76}, "measured": ["Measured on Cu2O (phase not stated): electronic permittivity 6.46 (at 5 K or lower).", "Measured on Cu2O (Pn-3m): electronic permittivity 6.46."], "ground_state": {"method": "r²SCAN", "program": "dft", "energy_above_hull_meV_per_atom": 120, "magnetic_order": "none"}, "notes_on_the_results": {"notes": ["Its lines under 50 cm⁻¹ aren't counted among the strongest, in the shares or in the efficiencies. They lie close to the laser's own line, and their areas go nearly as the inverse square of an unsure frequency. As calculated, and in percent of the strongest line above 50 cm⁻¹, the area is 201 at 50 cm⁻¹.", "In the vibration at 96 cm⁻¹, with the largest move of an atom taken as 0.1 Å, the first-order changes of length include −0.05 to +0.08 Å for Cu–Cu (2.68 to 2.94 Å long, and changing most at 2.68).", "For the three strongest lines above 50 cm⁻¹, the sites with at least 15% of the kinetic energy are: Cu2 (100%) in the Ag line at 96 cm⁻¹; O (100%) in the Ag line at 401 cm⁻¹; Cu2 (100%) in the B3g line at 98 cm⁻¹. An element's sites are numbered in the structure's order.", "With a least direct gap of only 1.21 eV in r²SCAN, the Raman strengths are rough, and in our test a gap of 1.2 eV gave ZnO the wrong strongest line. They grow fast as a gap narrows, so any error in the gap shows in them, and a laser of 2.33 eV that is near the real gap, or above it, gives other strengths, by resonance.", "Its harmonic spectrum, by frozen waves, has a mode of 23i cm⁻¹ at the zone-boundary point q = (1, 0, 0) ≡ (0, 1, 0), so the crystal may distort at 0 K, and all of this is for the undistorted structure.", "The remaining notes are on the crystal's structure and ground state.", "Another structure of this formula, a measured one (COD 9007497) in space group Pn-3m, lies 93 meV per atom below the crystal."]}, "run_times": {"this_property": ["r²SCAN DFPT Γ-point phonons, permittivity and Born charges with their ground state (6 atoms, 400 k-points, further k-points of its own for the field's response): 40 s on 16 vCPUs (AMD EPYC).", "r²SCAN DFPT Raman tensors and χ⁽²⁾ with their ground state (6 atoms, 144 k-points, 1,352-point k-mesh for the density and further k-points of its own for the field's response): 2.1 min on 16 vCPUs (AMD EPYC).", "Together these used 45 vCPU-minutes."]}}